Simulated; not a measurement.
{"material": "amorphous SiO₂/largely crystalline HfO₂ with an oxide layer of 75% Sr and 25% Te", "family": "dipole layers between amorphous silica and largely crystalline hafnia", "design": {"dopant": "Te", "codopant": "Sr", "share": 75}, "added_cations_1e14_per_cm2": {"Sr": 5.44, "Te": 1.81}, "method": "Learned potentials made this structure. NEP89 quenched the two films, and PET-MAD relaxed them, and then, with every mass set to 25 u, melted the middle of the stack at 5000 K, held it at 3200 K for 4.5 ps, cooled it to 1400 K in 9 ps and then to 100 K, and relaxed it. r²SCAN at 500 eV (PAW, Γ point, dipole correction) then relaxed it for up to 12 steps, towards 0.12 eV/Å. Atoms tagged 0 stayed where the potentials put them, and those tagged 2 moved as one body. The undoped stacks' and crystalline oxides' values were calculated beforehand in the DFT code, with the same PAW files. A threshold shift is the vacuum step of a blank, which is the same stack with a layer of HfO₂, less this stack's.", "check_against_measurements": "This method missed its check: for six elements, differences between mean shifts were 0.32 V off, where 0.25 was allowed and predicting no change gives 0.44. That supports a large change's direction, and not its size. The other quantities are unchecked. Measured with Sr alone, in other stacks: the most negative of five caps of unknown dose (Kirsch et al., Applied Physics Letters, 2008), whose shifts were 0.25 to 0.6 V in size (Sivasubramani et al., VLSI Symposium 2007). No measured shift was compared for Te.", "limits": "There is no silicon channel, gate metal or fixed charge, and the layer was put at the interface by hand. The potentials have no explicit long-range electrostatics. PET-MAD's energies favour large dipoles more than r²SCAN's do, so it probably exaggerates differences between layers. The slab's free faces can set its gap. The melt's height is fixed by an assumed volume for each oxide, which the added thickness mostly repeats.", "note": "This is one small glass. Its step scatters from glass to glass by 0.6 to 1.2 V, depending on the layer, so only the mean of many is a prediction. A state's shares are as the DFT code divides it among the atoms, and another division would give other shares.", "zero_of_the_shifts": "The blank only adds HfO₂ to HfO₂, which should shift nothing, yet its vacuum step lies 0.26 ± 0.05 V from that of the stack with no layer, for an unknown cause. So the zero of these shifts is unsure by about that much, and those from the blank were mostly more negative than the measured ones.", "threshold_shift_of_all_cells_V": {"mean": -1.175, "standard_error": 0.09, "cells": 128, "mean_from_the_stack_with_no_layer": -0.911}, "r2SCAN": {"vacuum_step_hafnia_less_silica_eV": 0.188, "slab_gap_eV": 2.676, "highest_filled_state_shares": {"O": 0.94, "Si": 0.0, "Hf": 0.05, "Sr": 0.01, "Te": 0.0}, "lowest_empty_state_shares": {"O": 0.46, "Si": 0.01, "Hf": 0.06, "Sr": 0.03, "Te": 0.44}, "threshold_shift_V": -1.163, "largest_force_left_eV_per_angstrom": 0.091, "dopants": {"Sr": {"effective_coordination_number": 4.68, "oxygen_bond_angstrom": 2.474, "share_of_its_oxygens_on_Si": 0.16, "share_of_its_oxygens_on_Hf": 0.74}, "Te": {"effective_coordination_number": 3.14, "oxygen_bond_angstrom": 1.896, "share_of_its_oxygens_on_Si": 0.43, "share_of_its_oxygens_on_Hf": 0.29}}, "Si_O_Si_bridges": 45, "oxygens_on_one_Si": 6, "O_O_bonds": 0}, "structure_from_the_learned_potentials": {"cell_angstrom": [10.5, 10.5, 30.0], "elements": "O O O O O O Si O Si Si Si O O O O O Si Si Si O O O O O O Si Si Si O O O Si O O O O Si O O O O Si O O O O Si Si O O Si Si O O Si O O O O O Si Si Si Si O O O Si O O O Si O O Hf O O Hf O Hf O O O Hf O Hf O O O O Hf O Hf Hf Hf Hf O O O O O O Hf O O O Hf O Hf O O O O Hf O O Hf Hf O O O Hf O O Hf O Hf O O O Hf Hf O O O Hf Hf O O O O Hf O O O Sr Sr Sr Sr Sr O Te O O O O O O Te O O Sr", "tags": "101110011011010001010010011000100001011110010000100011110011111001010101211122122221221112212111211211222111121122221212211221122111221221112221111111111111111111", "positions_angstrom": [[7.807, 2.664, 9.971], [5.072, 6.774, 6.744], [5.785, 5.984, 10.13], [7.791, 4.441, 11.884], [1.92, 0.263, 12.432], [7.881, 7.636, 6.407], [1.552, 8.604, 6.75], [5.962, 8.465, 11.161], [4.216, 5.628, 10.033], [4.148, 9.952, 6.582], [8.38, 0.249, 11.97], [1.355, 8.3, 12.066], [2.979, 3.093, 6.652], [4.747, 4.191, 13.617], [3.766, 5.393, 8.474], [9.77, 1.144, 8.839], [4.413, 2.364, 6.883], [5.838, 9.198, 12.621], [8.202, 1.289, 9.243], [4.004, 4.307, 10.962], [1.189, 4.68, 8.233], [5.832, 3.13, 6.575], [8.387, 1.838, 12.345], [2.469, 7.542, 7.614], [9.342, 5.638, 5.686], [1.989, 6.955, 11.374], [3.462, 0.686, 12.114], [9.357, 4.074, 6.133], [6.7, 7.83, 8.599], [0.802, 9.751, 7.613], [1.061, 6.63, 10.116], [0.252, 5.694, 9.094], [4.373, 0.968, 6.035], [9.897, 6.681, 8.094], [2.63, 5.498, 6.151], [8.07, 6.926, 10.822], [3.447, 0.871, 9.036], [9.665, 5.904, 12.716], [0.671, 9.876, 10.182], [3.492, 2.221, 12.569], [3.471, 6.939, 10.682], [7.42, 2.819, 6.855], [1.883, 1.278, 8.853], [5.9, 2.634, 11.788], [0.444, 3.66, 6.045], [4.423, 2.023, 8.471], [1.805, 4.212, 6.777], [0.62, 0.262, 8.852], [7.298, 9.95, 12.863], [3.784, 10.035, 8.175], [9.432, 7.019, 6.554], [6.34, 7.835, 7.021], [4.616, 10.268, 12.772], [9.711, 4.954, 10.119], [6.647, 7.356, 10.156], [3.587, 6.345, 14.813], [8.34, 2.939, 5.447], [7.462, 1.465, 7.788], [5.673, 8.232, 13.885], [3.759, 0.53, 10.552], [4.532, 3.41, 12.229], [8.878, 5.585, 11.383], [1.985, 6.006, 14.273], [3.541, 6.37, 7.199], [8.438, 3.956, 7.531], [7.978, 0.114, 10.379], [2.795, 9.296, 5.877], [7.45, 2.93, 11.51], [5.598, 9.187, 6.457], [9.832, 10.058, 12.38], [0.24, 7.899, 6.01], [0.84, 9.786, 11.754], [7.804, 3.094, 22.535], [5.888, 8.03, 17.424], [2.024, 6.503, 20.339], [5.82, 1.651, 17.441], [7.804, 10.096, 22.536], [3.966, 1.341, 23.032], [0.806, 6.054, 18.668], [1.3, 6.59, 24.127], [7.848, 1.343, 24.492], [10.332, 6.592, 22.733], [10.331, 3.092, 22.735], [7.806, 2.914, 20.433], [2.595, 4.84, 24.503], [1.3, 3.09, 24.128], [1.314, 8.44, 20.108], [5.896, 3.391, 19.853], [9.041, 1.356, 20.899], [7.847, 4.842, 24.49], [6.555, 3.089, 24.122], [3.835, 8.418, 20.896], [9.218, 4.841, 23.02], [1.946, 3.222, 20.487], [4.664, 4.859, 19.099], [8.059, 10.082, 20.325], [0.154, 1.34, 24.548], [8.439, 6.476, 18.508], [1.607, 4.497, 14.599], [5.408, 1.339, 24.553], [8.05, 2.046, 15.686], [8.405, 4.848, 16.51], [1.301, 10.089, 24.128], [0.154, 4.842, 24.549], [2.554, 6.594, 22.546], [9.073, 8.296, 20.865], [9.98, 4.643, 18.178], [8.557, 4.824, 20.782], [7.122, 3.185, 16.933], [10.33, 10.09, 22.737], [8.359, 3.058, 18.492], [3.382, 3.164, 18.823], [5.078, 10.09, 22.74], [6.554, 6.589, 24.121], [2.595, 1.344, 24.504], [5.407, 8.339, 24.553], [4.996, 8.022, 19.249], [9.218, 1.341, 23.02], [1.39, 1.161, 20.137], [2.553, 3.095, 22.545], [7.805, 6.594, 22.535], [7.821, 6.727, 20.407], [0.265, 3.337, 19.434], [2.595, 8.343, 24.502], [3.967, 8.34, 23.03], [8.722, 10.116, 18.467], [2.428, 10.049, 20.477], [5.408, 4.84, 24.553], [7.847, 8.342, 24.49], [1.105, 4.948, 21.083], [4.937, 1.664, 19.265], [7.221, 6.596, 16.755], [0.153, 8.339, 24.55], [5.079, 3.09, 22.74], [3.539, 6.583, 18.823], [6.555, 10.089, 24.122], [9.218, 8.34, 23.02], [6.626, 1.023, 20.112], [0.366, 3.554, 16.823], [6.471, 5.916, 14.916], [5.079, 6.589, 22.738], [3.966, 4.84, 23.032], [2.553, 10.096, 22.546], [3.597, 4.835, 20.863], [3.104, 1.116, 16.216], [9.732, 3.857, 14.666], [2.874, 3.501, 16.26], [9.566, 7.864, 13.969], [7.182, 10.19, 16.524], [10.42, 1.391, 18.15], [3.836, 10.062, 18.666], [5.13, 6.211, 13.68], [5.648, 4.695, 17.3], [2.161, 5.991, 12.625], [5.942, 6.254, 19.823], [6.65, 8.62, 20.172], [1.295, 9.887, 17.364], [3.85, 1.21, 20.91], [3.051, 9.884, 16.79], [1.048, 7.128, 14.897], [8.399, 7.987, 16.061], [10.252, 8.156, 18.089]]}, "structure_after_r2SCAN": {"cell_angstrom": [10.5, 10.5, 30.0], "elements": "O O O O O O Si O Si Si Si O O O O O Si Si Si O O O O O O Si Si Si O O O Si O O O O Si O O O O Si O O O O Si Si O O Si Si O O Si O O O O O Si Si Si Si O O O Si O O O Si O O Hf O O Hf O Hf O O O Hf O Hf O O O O Hf O Hf Hf Hf Hf O O O O O O Hf O O O Hf O Hf O O O O Hf O O Hf Hf O O O Hf O O Hf O Hf O O O Hf Hf O O O Hf Hf O O O O Hf O O O Sr Sr Sr Sr Sr O Te O O O O O O Te O O Sr", "tags": "101110011011010001010010011000100001011110010000100011110011111001010101211122122221221112212111211211222111121122221212211221122111221221112221111111111111111111", "positions_angstrom": [[7.811, 2.666, 9.957], [5.072, 6.774, 6.744], [5.776, 5.956, 10.105], [7.793, 4.434, 11.856], [1.909, 0.215, 12.423], [7.881, 7.636, 6.407], [1.552, 8.604, 6.75], [5.964, 8.43, 11.146], [4.209, 5.589, 10.045], [4.148, 9.952, 6.582], [8.376, 0.234, 11.966], [1.331, 8.25, 12.071], [2.979, 3.093, 6.652], [4.743, 4.148, 13.559], [3.766, 5.393, 8.474], [9.77, 1.144, 8.839], [4.413, 2.364, 6.883], [5.854, 9.138, 12.624], [8.202, 1.289, 9.243], [3.998, 4.229, 10.914], [1.189, 4.68, 8.233], [5.832, 3.13, 6.575], [8.414, 1.832, 12.319], [2.469, 7.542, 7.614], [9.342, 5.638, 5.686], [1.972, 6.882, 11.427], [3.461, 0.614, 12.114], [9.357, 4.074, 6.133], [6.7, 7.83, 8.599], [0.802, 9.751, 7.613], [1.066, 6.591, 10.135], [0.252, 5.694, 9.094], [4.373, 0.968, 6.035], [9.897, 6.681, 8.094], [2.63, 5.498, 6.151], [8.074, 6.894, 10.785], [3.447, 0.871, 9.036], [9.757, 5.876, 12.615], [0.679, 9.861, 10.172], [3.51, 2.149, 12.568], [3.454, 6.874, 10.72], [7.42, 2.819, 6.855], [1.883, 1.278, 8.853], [5.912, 2.589, 11.762], [0.444, 3.66, 6.045], [4.423, 2.023, 8.471], [1.805, 4.212, 6.777], [0.62, 0.262, 8.852], [7.268, 9.96, 12.826], [3.784, 10.035, 8.175], [9.432, 7.019, 6.554], [6.34, 7.835, 7.021], [4.574, 10.144, 12.758], [9.694, 4.918, 10.06], [6.644, 7.322, 10.152], [3.702, 6.322, 14.778], [8.34, 2.939, 5.447], [7.462, 1.465, 7.788], [5.78, 8.152, 13.88], [3.759, 0.51, 10.544], [4.531, 3.348, 12.196], [8.892, 5.558, 11.343], [2.091, 5.932, 14.351], [3.541, 6.37, 7.199], [8.438, 3.956, 7.531], [7.984, 0.109, 10.366], [2.795, 9.296, 5.877], [7.458, 2.921, 11.501], [5.598, 9.187, 6.457], [9.823, 10.03, 12.366], [0.24, 7.899, 6.01], [0.826, 9.738, 11.747], [7.961, 2.487, 22.408], [6.035, 7.477, 17.32], [2.21, 5.902, 20.225], [5.956, 1.101, 17.306], [7.96, 9.488, 22.409], [4.122, 0.734, 22.905], [0.99, 5.445, 18.527], [1.457, 5.983, 24.0], [8.004, 0.736, 24.365], [10.489, 5.985, 22.606], [10.488, 2.484, 22.608], [7.956, 2.312, 20.316], [2.752, 4.233, 24.376], [1.457, 2.483, 24.001], [1.485, 7.838, 19.979], [6.06, 2.802, 19.735], [9.198, 0.758, 20.764], [8.004, 4.235, 24.363], [6.711, 2.482, 23.995], [3.988, 7.822, 20.762], [9.374, 4.234, 22.893], [2.135, 2.62, 20.367], [4.848, 4.273, 18.981], [8.222, 9.479, 20.209], [0.311, 0.733, 24.421], [8.638, 5.857, 18.398], [1.703, 4.435, 14.705], [5.565, 0.732, 24.426], [8.213, 1.498, 15.55], [8.506, 4.296, 16.328], [1.457, 9.482, 24.001], [0.31, 4.234, 24.422], [2.711, 5.986, 22.419], [9.237, 7.694, 20.736], [10.122, 4.068, 18.1], [8.734, 4.218, 20.646], [7.279, 2.609, 16.809], [10.487, 9.483, 22.61], [8.518, 2.485, 18.368], [3.553, 2.586, 18.692], [5.235, 9.483, 22.613], [6.711, 5.982, 23.994], [2.752, 0.736, 24.378], [5.564, 7.732, 24.426], [5.152, 7.428, 19.136], [9.374, 0.734, 22.893], [1.548, 0.563, 20.011], [2.709, 2.488, 22.418], [7.962, 5.987, 22.408], [7.989, 6.133, 20.295], [0.465, 2.759, 19.284], [2.752, 7.735, 24.375], [4.124, 7.733, 22.904], [8.882, 9.519, 18.353], [2.581, 9.454, 20.351], [5.564, 4.233, 24.426], [8.003, 7.734, 24.363], [1.29, 4.346, 20.947], [5.092, 1.077, 19.148], [7.372, 6.042, 16.683], [0.31, 7.732, 24.423], [5.235, 2.483, 22.613], [3.71, 5.977, 18.692], [6.711, 9.482, 23.995], [9.375, 7.733, 22.893], [6.785, 0.422, 19.962], [0.462, 2.975, 16.676], [6.549, 5.719, 14.8], [5.236, 5.982, 22.612], [4.122, 4.233, 22.905], [2.709, 9.489, 22.419], [3.777, 4.239, 20.735], [3.147, 0.672, 16.128], [9.9, 3.403, 14.605], [2.884, 3.083, 16.247], [9.705, 7.72, 14.008], [7.274, 9.601, 16.485], [10.548, 0.812, 18.048], [3.999, 9.509, 18.517], [5.206, 6.123, 13.634], [5.849, 4.179, 17.169], [2.155, 5.927, 12.677], [6.11, 5.67, 19.703], [6.815, 8.018, 20.045], [1.461, 9.374, 17.296], [4.0, 0.633, 20.778], [3.178, 9.426, 16.651], [1.196, 7.09, 14.977], [8.554, 7.464, 16.027], [10.452, 7.572, 17.943]]}, "run_times": ["melt and quench of 2 cells with the learned potential PET-MAD, 64 runs (162 atoms): 2,706 to 5,179 s each on 4 vCPUs (AMD EPYC, Intel Xeon).", "r²SCAN relaxation, 128 runs (162 atoms): 121 to 1,333 s each on 16 vCPUs (AMD EPYC, Intel Xeon).", "HSE06 single point, 4 runs (162 atoms): 609 to 1,243 s each on 16 vCPUs (AMD EPYC, Intel Xeon)."]}